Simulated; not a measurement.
{"formula": "Mg3SeS2", "space_group": "Immm", "property": "point defect", "of": {"defect": "Tm on Mg's site", "site": ["Mg", "4i", 0, 0, 0.3254]}, "method": {"name": "HSE06 supercell at one k-point, with the atoms held where r²SCAN left them after a search in PBEsol, and corrected for its size, with the 4f electrons of Tm held in the core, as many as Tm³⁺ has", "program": "VASP 6.6.1, with our DFT code for the band gap and the permittivities, and pydefect 0.10.1 for the correction", "known_error": "This sort of defect wasn't checked systematically, but donors' levels deeper than 0.1 eV were 0.3 eV from measured ones on average, and anion vacancies' 0.5 eV; any level at which the 4f shell of Tm gains or loses an electron is missing, and so is any charge that needs one."}, "notes": ["Charges from +1 to −1 were calculated, in a supercell of 54 atoms whose images lie 11.2 Å apart. There, at one mean-value k-point, away from Γ, VASP relaxed eleven defect structures with PBEsol, and then, with r²SCAN, the best at each charge that the defect held. A relaxation stops, often at its first step in the second functional, once it is predicted to gain under 4 meV more in the first or 8 meV in the second, and that gain is counted. One that runs out of steps may have up to 50 meV left. The size correction (after Kumagai and Oba) uses a static permittivity of 15.5 to 17.0 by axis. Of two sites it is on the one that is lowest at a charge of +1, by 0.01 eV in PBEsol. Its other charges were started only there, and on another site its levels may differ.", "Only the nearest neighbours are listed, so longer bonds may be left out.", "The remaining notes are on the crystal's structure and ground state.", "The gap in r²SCAN is typically 20 to 30% too narrow, by our tests."], "caution": "Some of these results are doubtful; see the notes after them.", "structure": {"cell": {"a": 3.74, "b": 5.302, "c": 11.236}, "sites": [["Mg", "2a", 0, 0, 0], ["Mg", "4i", 0, 0, 0.3254], ["Se", "2d", 0.5, 0, 0.5], ["S", "4j", 0.5, 0, 0.1665]], "relaxed_in": "r²SCAN", "starting_structure": "a calculated one from the Alexandria database"}, "values": {"host_band_gap_eV": 3.22, "stable_charges": [1, 0], "further_charges_may_be_stable": true, "transition_levels": [{"charges": "+1/0", "above_valence_band_eV": 3.2, "below_conduction_band_eV": 0.02, "kind": "shallow donor"}]}, "ground_state": {"method": "r²SCAN", "program": "our DFT code", "energy_above_hull_meV_per_atom": 15, "magnetic_order": "none"}, "notes_on_the_results": {"notes": ["VASP then ran HSE06 on two of the defect's structures and on the perfect cell, with the atoms held. Those are the states that were stable in r²SCAN or might become so, and the hybrid hasn't tested any other charge. The valence-band top is the perfect cell's highest level, moved by r²SCAN's step from its k-point to the true top, and the gap of 3.2 eV is HSE06's by our DFT code.", "As the Fermi level rises through the gap, the defect's charge goes from +1 to 0. (+1/0) is shallow: no deeper state of its electron was found, and a hydrogen-like model with a calculated band mass of 0.34 free-electron masses binds it by roughly 0.018 eV. No negative state was found to be stable in the gap.", "Counting from the valence-band top, the study from r²SCAN's energies, in the same gap, has (+1/0) shallow, about 0.018 eV from the conduction-band bottom by a hydrogen-like model.", "At a charge of +1, it has 4 S at 2.63 to 2.67 Å and 2 Se at 2.76 Å, where Mg had 4 S at 2.59 to 2.65 Å and 2 Se at 2.71 Å.", "The 4f electrons of Tm are held in the core, so any band edge, level or trapping that they would bring is left out. At a charge of −1 the extra electrons spread widely from each of the search's usual starting structures that settled in PBEsol, whose conduction band lies too low. So four distorted starting structures were relaxed again at a k-point where that band lies 0.21 eV higher. None gave a settled structure with those electrons localised in the gap. A DX centre isn't ruled out.", "A shallow level's depth isn't the hybrid's own, since the model takes its mass and permittivity from the study in r²SCAN. HSE06 often makes so wide a gap too narrow, by a few tenths of an eV or, in the widest, by over 2 eV, so levels may lie further from one edge or both than is given, and one just inside the true gap may be missed."]}, "run_times": {"this_property": ["Our DFT code, r²SCAN single point (6 atoms, 72 k-points): 7 s on 4 vCPUs (AMD EPYC).", "Our DFT code, HSE06 single point with band energies (6 atoms, 72 k-points, bands at 1 k-point): 22 s on 16 vCPUs (AMD EPYC).", "Our DFT code, r²SCAN single point with band energies (6 atoms, 243 k-points, bands at 4 k-points): 10 s on 4 vCPUs (AMD EPYC).", "Our DFT code, r²SCAN DFPT Γ-point phonons, permittivity and Born charges with their ground state (6 atoms, 135 k-points, further k-points of its own for the field's response): 13 s on 16 vCPUs (AMD EPYC).", "pydefect, finite-size charge corrections, 16 runs: 2 to 4 s each on 4 vCPUs, summing to 37 s.", "Its runs, timed or not, include those on the perfect crystal, and the semilocal search for the defect's structures."]}}